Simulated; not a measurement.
{"series": "On CuCl₂(001), one Cu atom takes 1 of an anionic ligand in exchange for the surface's halide", "what_changes": "the ligand", "about": "These values are gathered from the members' own records, and the series may have further members that aren't given here. A pair of members is compared in the methods that have both. The methods disagree on it if two put it in opposite orders, each by more than any stated margin, and it's otherwise too close to tell if one is within that margin. Signs are counted likewise. A percentage is null where the mean size is within the margin. Agreement between methods doesn't show that they're right.", "quantities": [{"quantity": "the energy to take up the last ligand from its acid, in eV", "methods_and_checks": ["A model of a step in thermal atomic layer etching. Materials and reagents are varied systematically, so this pair needn't be a known or workable etch. Each value is the energy of its equation's right side less the left, so a large positive one is a very unfavourable step. What isn't in square brackets is a gas. Each gas is the one written molecule, though some would condense or form dimers, as those of Al and Ga do strongly. Plane-wave PAW DFT, with no zero-point terms. Learned potentials proposed the structures, r²SCAN+rVV10 converged them, and any other method is a single point on those. RPBE has no dispersion term, so can put a state that dispersion binds, as it does a large adsorbed molecule, far too high. This sort missed our check against the temperatures at which chlorosilanes and TiCl₄ begin to etch fluoride powders, which tests only an order. Over 17 cases, the energy of an atom's whole removal from one flat face in r²SCAN+rVV10 put 28 of 38 like pairs (74%) in the measured order, where the mark was 75% and chance gives 50%. Those cases rest on seven slabs, and no other ligand or sort of surface was tested. With two or more ligands on the atom, one search alone can miss a far lower form. "], "members": [{"member": "Br", "note": "[surface] + HBr → [Cu with 1 Br] + HCl. RPBE and rev-vdW-DF2 are less sure here.", "r²SCAN+rVV10": -0.14, "HSE06-D3(BJ)": -0.19, "rev-vdW-DF2": -0.16, "RPBE": -0.08}, {"member": "CF₃COO", "note": "[surface] + CF₃COOH → [Cu with 1 CF₃COO] + HCl. RPBE and rev-vdW-DF2 are less sure here.", "r²SCAN+rVV10": 0.6, "HSE06-D3(BJ)": 0.78, "rev-vdW-DF2": 0.7, "RPBE": 1.18}, {"member": "CH₃", "note": "[surface] + CH₄ → [Cu with 1 CH₃] + HCl. On the surface the Cu ion changes its valence. In the surface with 1 CH₃ on its Cu atom and 1 Cl fewer, the gap has all but closed in r²SCAN+rVV10, and the methods can differ much over that. By a learned potential, the surface with 1 CH₃ on its Cu atom and 1 Cl fewer is metastable by about 0.6 eV. RPBE and rev-vdW-DF2 are less sure here. Its own record lists a doubt.", "r²SCAN+rVV10": 1.77, "HSE06-D3(BJ)": 2.26, "rev-vdW-DF2": 1.19, "RPBE": 1.31}, {"member": "CH₃COO", "note": "[surface] + CH₃COOH → [Cu with 1 CH₃COO] + HCl. RPBE and rev-vdW-DF2 are less sure here.", "r²SCAN+rVV10": 0.5, "HSE06-D3(BJ)": 0.65, "rev-vdW-DF2": 0.6, "RPBE": 1.09}, {"member": "C₂H₅", "note": "[surface] + C₂H₆ → [Cu with 1 C₂H₅] + HCl. On the surface the Cu ion changes its valence. In the surface with 1 C₂H₅ on its Cu atom and 1 Cl fewer, the gap has all but closed in r²SCAN+rVV10, and the methods can differ much over that. By a learned potential, the surface with 1 C₂H₅ on its Cu atom and 1 Cl fewer is metastable by about 0.6 eV. RPBE and rev-vdW-DF2 are less sure here. Its own record lists a doubt.", "r²SCAN+rVV10": 1.46, "HSE06-D3(BJ)": 1.95, "rev-vdW-DF2": 0.89, "RPBE": 1.2}, {"member": "H", "note": "[surface] + H₂ → [Cu with 1 H] + HCl. By a learned potential, the surface with 1 H on its Cu atom and 1 Cl fewer is metastable by about 0.8 eV. RPBE and rev-vdW-DF2 are less sure here.", "r²SCAN+rVV10": 1.05, "HSE06-D3(BJ)": 1.25, "rev-vdW-DF2": 0.53, "RPBE": 0.09}, {"member": "HCOO", "note": "[surface] + HCOOH → [Cu with 1 HCOO] + HCl. RPBE and rev-vdW-DF2 are less sure here.", "r²SCAN+rVV10": 0.63, "HSE06-D3(BJ)": 0.74, "rev-vdW-DF2": 0.62, "RPBE": 0.75}, {"member": "I", "note": "[surface] + HI → [Cu with 1 I] + HCl. HSE06-D3(BJ), RPBE and rev-vdW-DF2 are less sure here.", "r²SCAN+rVV10": -0.19, "HSE06-D3(BJ)": -0.3, "rev-vdW-DF2": -0.31, "RPBE": -0.08}, {"member": "Me₂amd", "note": "[surface] + H(Me₂amd) → [Cu with 1 Me₂amd] + HCl. On the surface one Me₂amd is more a radical than an anion. Me₂amd is N,N'-dimethylacetamidinate. HSE06-D3(BJ), RPBE and rev-vdW-DF2 are less sure here. Its own record lists a doubt.", "r²SCAN+rVV10": 1.28, "HSE06-D3(BJ)": 1.46, "rev-vdW-DF2": 1.08}, {"member": "NH₂", "note": "[surface] + NH₃ → [Cu with 1 NH₂] + HCl. With 1 NH₂, 1 NH₂ lies under the surface, and no way there was calculated. So that state's energy isn't that of binding on top. RPBE and rev-vdW-DF2 are less sure here.", "r²SCAN+rVV10": 0.53, "HSE06-D3(BJ)": 0.59, "rev-vdW-DF2": 0.44, "RPBE": 0.44}, {"member": "NMe₂", "note": "[surface] + HNMe₂ → [Cu with 1 NMe₂] + HCl. NMe₂ is dimethylamide. RPBE and rev-vdW-DF2 are less sure here.", "r²SCAN+rVV10": 0.82, "HSE06-D3(BJ)": 1.01, "rev-vdW-DF2": 0.68, "RPBE": 1.31}, {"member": "OCH₃", "note": "[surface] + CH₃OH → [Cu with 1 OCH₃] + HCl. HSE06-D3(BJ), RPBE and rev-vdW-DF2 are less sure here.", "r²SCAN+rVV10": 0.27, "HSE06-D3(BJ)": 0.4, "rev-vdW-DF2": 0.25, "RPBE": 0.44}, {"member": "OH", "note": "[surface] + H₂O → [Cu with 1 OH] + HCl. RPBE and rev-vdW-DF2 are less sure here.", "r²SCAN+rVV10": 0.47, "HSE06-D3(BJ)": 0.56, "rev-vdW-DF2": 0.49, "RPBE": 0.34}, {"member": "OiPr", "note": "[surface] + iPrOH → [Cu with 1 OiPr] + HCl. OiPr is isopropoxide. RPBE and rev-vdW-DF2 are less sure here.", "r²SCAN+rVV10": 0.62, "HSE06-D3(BJ)": 0.68, "rev-vdW-DF2": 0.59, "RPBE": 1.13}, {"member": "SCH₃", "note": "[surface] + CH₃SH → [Cu with 1 SCH₃] + HCl. RPBE and rev-vdW-DF2 are less sure here.", "r²SCAN+rVV10": -0.27, "HSE06-D3(BJ)": -0.26, "rev-vdW-DF2": -0.41, "RPBE": -0.06}, {"member": "acac", "note": "[surface] + Hacac → [Cu with 1 acac] + HCl. acac is acetylacetonate. RPBE and rev-vdW-DF2 are less sure here.", "r²SCAN+rVV10": 1.13, "HSE06-D3(BJ)": 1.26, "rev-vdW-DF2": 1.08, "RPBE": 1.2}, {"member": "acnac", "note": "[surface] + Hacnac → [Cu with 1 acnac] + HCl. acnac is 4-iminopent-2-en-2-olate. HSE06-D3(BJ), RPBE and rev-vdW-DF2 are less sure here.", "r²SCAN+rVV10": 0.96, "HSE06-D3(BJ)": 1.06, "rev-vdW-DF2": 0.41, "RPBE": 1.03}, {"member": "dmae", "note": "[surface] + Hdmae → [Cu with 1 dmae] + HCl. dmae is 2-dimethylaminoethoxide. RPBE and rev-vdW-DF2 are less sure here.", "r²SCAN+rVV10": 0.09, "HSE06-D3(BJ)": 0.28, "rev-vdW-DF2": 0.1, "RPBE": 0.84}, {"member": "hfac", "note": "[surface] + Hhfac → [Cu with 1 hfac] + HCl. hfac is hexafluoroacetylacetonate. RPBE and rev-vdW-DF2 are less sure here.", "r²SCAN+rVV10": 1.43, "HSE06-D3(BJ)": 1.65, "rev-vdW-DF2": 1.35, "RPBE": 1.48}, {"member": "tfac", "note": "[surface] + Htfac → [Cu with 1 tfac] + HCl. tfac is trifluoroacetylacetonate. RPBE and rev-vdW-DF2 are less sure here.", "r²SCAN+rVV10": 1.16, "HSE06-D3(BJ)": 1.21, "rev-vdW-DF2": 1.11}]}, {"quantity": "the energy for the atom to leave with its ligands, in eV", "methods_and_checks": ["A model of a step in thermal atomic layer etching. Materials and reagents are varied systematically, so this pair needn't be a known or workable etch. Each value is the energy of its equation's right side less the left, so a large positive one is a very unfavourable step. What isn't in square brackets is a gas. Each gas is the one written molecule, though some would condense or form dimers, as those of Al and Ga do strongly. Plane-wave PAW DFT, with no zero-point terms. Learned potentials proposed the structures, r²SCAN+rVV10 converged them, and any other method is a single point on those. RPBE has no dispersion term, so can put a state that dispersion binds, as it does a large adsorbed molecule, far too high. This sort missed our check against the temperatures at which chlorosilanes and TiCl₄ begin to etch fluoride powders, which tests only an order. Over 17 cases, the energy of an atom's whole removal from one flat face in r²SCAN+rVV10 put 28 of 38 like pairs (74%) in the measured order, where the mark was 75% and chance gives 50%. Those cases rest on seven slabs, and no other ligand or sort of surface was tested. With two or more ligands on the atom, one search alone can miss a far lower form. "], "members": [{"member": "Br", "note": "[Cu with 1 Br] → [vacancy] + CuClBr. HSE06-D3(BJ), RPBE and rev-vdW-DF2 are less sure here.", "r²SCAN+rVV10": 3.5, "HSE06-D3(BJ)": 3.68, "rev-vdW-DF2": 2.72, "RPBE": 1.11}, {"member": "CF₃COO", "note": "[Cu with 1 CF₃COO] → [vacancy] + CuCl(CF₃COO). HSE06-D3(BJ), RPBE and rev-vdW-DF2 are less sure here.", "r²SCAN+rVV10": 3.07, "HSE06-D3(BJ)": 3.06, "rev-vdW-DF2": 2.34, "RPBE": 0.38}, {"member": "CH₃", "note": "[Cu with 1 CH₃] → [vacancy] + CuCl(CH₃). On the surface the Cu ion changes its valence. In the surface with 1 CH₃ on its Cu atom and 1 Cl fewer, the gap has all but closed in r²SCAN+rVV10, and the methods can differ much over that. By a learned potential, the surface with 1 CH₃ on its Cu atom and 1 Cl fewer is metastable by about 0.6 eV. HSE06-D3(BJ), RPBE and rev-vdW-DF2 are less sure here. Its own record lists a doubt.", "r²SCAN+rVV10": 3.29, "HSE06-D3(BJ)": 2.88, "rev-vdW-DF2": 3.01, "RPBE": 1.36}, {"member": "CH₃COO", "note": "[Cu with 1 CH₃COO] → [vacancy] + CuCl(CH₃COO). HSE06-D3(BJ), RPBE and rev-vdW-DF2 are less sure here.", "r²SCAN+rVV10": 3.01, "HSE06-D3(BJ)": 3.04, "rev-vdW-DF2": 2.28, "RPBE": 0.34}, {"member": "C₂H₅", "note": "[Cu with 1 C₂H₅] → [vacancy] + CuCl(C₂H₅). On the surface the Cu ion changes its valence. In the surface with 1 C₂H₅ on its Cu atom and 1 Cl fewer, the gap has all but closed in r²SCAN+rVV10, and the methods can differ much over that. By a learned potential, the surface with 1 C₂H₅ on its Cu atom and 1 Cl fewer is metastable by about 0.6 eV. HSE06-D3(BJ), RPBE and rev-vdW-DF2 are less sure here. Its own record lists a doubt.", "r²SCAN+rVV10": 3.48, "HSE06-D3(BJ)": 3.1, "rev-vdW-DF2": 3.19, "RPBE": 1.38}, {"member": "H", "note": "[Cu with 1 H] → [vacancy] + CuHCl. By a learned potential, the surface with 1 H on its Cu atom and 1 Cl fewer is metastable by about 0.8 eV. HSE06-D3(BJ), RPBE and rev-vdW-DF2 are less sure here.", "r²SCAN+rVV10": 3.78, "HSE06-D3(BJ)": 3.58, "rev-vdW-DF2": 3.48, "RPBE": 2.31}, {"member": "HCOO", "note": "[Cu with 1 HCOO] → [vacancy] + CuCl(HCOO). HSE06-D3(BJ), RPBE and rev-vdW-DF2 are less sure here.", "r²SCAN+rVV10": 2.99, "HSE06-D3(BJ)": 3.05, "rev-vdW-DF2": 2.38, "RPBE": 0.78}, {"member": "I", "note": "[Cu with 1 I] → [vacancy] + CuClI. HSE06-D3(BJ), RPBE and rev-vdW-DF2 are less sure here.", "r²SCAN+rVV10": 3.33, "HSE06-D3(BJ)": 3.6, "rev-vdW-DF2": 2.66, "RPBE": 0.89}, {"member": "Me₂amd", "note": "[Cu with 1 Me₂amd] → [vacancy] + CuCl(Me₂amd). On the surface one Me₂amd is more a radical than an anion. HSE06-D3(BJ), RPBE and rev-vdW-DF2 are less sure here. Its own record lists a doubt.", "r²SCAN+rVV10": 2.22, "HSE06-D3(BJ)": 2.19, "rev-vdW-DF2": 1.73, "RPBE": -0.28}, {"member": "NH₂", "note": "[Cu with 1 NH₂] → [vacancy] + CuCl(NH₂). With 1 NH₂, 1 NH₂ lies under the surface, and no way there was calculated. So that state's energy isn't that of binding on top. HSE06-D3(BJ), RPBE and rev-vdW-DF2 are less sure here.", "r²SCAN+rVV10": 3.52, "HSE06-D3(BJ)": 3.66, "rev-vdW-DF2": 2.78, "RPBE": 1.29}, {"member": "NMe₂", "note": "[Cu with 1 NMe₂] → [vacancy] + CuCl(NMe₂). HSE06-D3(BJ), RPBE and rev-vdW-DF2 are less sure here.", "r²SCAN+rVV10": 2.74, "HSE06-D3(BJ)": 2.8, "rev-vdW-DF2": 2.08, "RPBE": 0.02}, {"member": "OCH₃", "note": "[Cu with 1 OCH₃] → [vacancy] + CuCl(OCH₃). HSE06-D3(BJ), RPBE and rev-vdW-DF2 are less sure here.", "r²SCAN+rVV10": 3.83, "HSE06-D3(BJ)": 3.97, "rev-vdW-DF2": 3.03, "RPBE": 1.35}, {"member": "OH", "note": "[Cu with 1 OH] → [vacancy] + CuCl(OH). HSE06-D3(BJ), RPBE and rev-vdW-DF2 are less sure here.", "r²SCAN+rVV10": 3.84, "HSE06-D3(BJ)": 3.96, "rev-vdW-DF2": 3.01, "RPBE": 1.65}, {"member": "OiPr", "note": "[Cu with 1 OiPr] → [vacancy] + CuCl(OiPr). HSE06-D3(BJ), RPBE and rev-vdW-DF2 are less sure here.", "r²SCAN+rVV10": 3.42, "HSE06-D3(BJ)": 3.63, "rev-vdW-DF2": 2.64, "RPBE": 0.66}, {"member": "SCH₃", "note": "[Cu with 1 SCH₃] → [vacancy] + CuCl(SCH₃). HSE06-D3(BJ), RPBE and rev-vdW-DF2 are less sure here.", "r²SCAN+rVV10": 3.61, "HSE06-D3(BJ)": 3.82, "rev-vdW-DF2": 2.93, "RPBE": 1.09}, {"member": "acac", "note": "[Cu with 1 acac] → [vacancy] + CuCl(acac). HSE06-D3(BJ), RPBE and rev-vdW-DF2 are less sure here.", "r²SCAN+rVV10": 1.96, "HSE06-D3(BJ)": 2.01, "rev-vdW-DF2": 1.46, "RPBE": -0.07}, {"member": "acnac", "note": "[Cu with 1 acnac] → [vacancy] + CuCl(acnac). HSE06-D3(BJ), RPBE and rev-vdW-DF2 are less sure here.", "r²SCAN+rVV10": 2.03, "HSE06-D3(BJ)": 2.1, "rev-vdW-DF2": 2.04, "RPBE": 0.04}, {"member": "dmae", "note": "[Cu with 1 dmae] → [vacancy] + CuCl(dmae). HSE06-D3(BJ), RPBE and rev-vdW-DF2 are less sure here.", "r²SCAN+rVV10": 3.14, "HSE06-D3(BJ)": 3.17, "rev-vdW-DF2": 2.55, "RPBE": 0.56}, {"member": "hfac", "note": "[Cu with 1 hfac] → [vacancy] + CuCl(hfac). HSE06-D3(BJ), RPBE and rev-vdW-DF2 are less sure here.", "r²SCAN+rVV10": 1.74, "HSE06-D3(BJ)": 1.71, "rev-vdW-DF2": 1.27, "RPBE": -0.26}, {"member": "tfac", "note": "[Cu with 1 tfac] → [vacancy] + CuCl(tfac). HSE06-D3(BJ), RPBE and rev-vdW-DF2 are less sure here.", "r²SCAN+rVV10": 2.01, "HSE06-D3(BJ)": 2.14, "rev-vdW-DF2": 1.51}]}, {"quantity": "the energy of the whole removal from this site, in eV", "methods_and_checks": ["A model of a step in thermal atomic layer etching. Materials and reagents are varied systematically, so this pair needn't be a known or workable etch. Each value is the energy of its equation's right side less the left, so a large positive one is a very unfavourable step. What isn't in square brackets is a gas. Each gas is the one written molecule, though some would condense or form dimers, as those of Al and Ga do strongly. Plane-wave PAW DFT, with no zero-point terms. Learned potentials proposed the structures, r²SCAN+rVV10 converged them, and any other method is a single point on those. RPBE has no dispersion term, so can put a state that dispersion binds, as it does a large adsorbed molecule, far too high. This sort missed our check against the temperatures at which chlorosilanes and TiCl₄ begin to etch fluoride powders, which tests only an order. Over 17 cases, the energy of an atom's whole removal from one flat face in r²SCAN+rVV10 put 28 of 38 like pairs (74%) in the measured order, where the mark was 75% and chance gives 50%. Those cases rest on seven slabs, and no other ligand or sort of surface was tested. With two or more ligands on the atom, one search alone can miss a far lower form. "], "members": [{"member": "Br", "note": "[surface] + HBr → [vacancy] + CuClBr + HCl. HSE06-D3(BJ), RPBE and rev-vdW-DF2 are less sure here.", "r²SCAN+rVV10": 3.35, "HSE06-D3(BJ)": 3.49, "rev-vdW-DF2": 2.56, "RPBE": 1.03}, {"member": "CF₃COO", "note": "[surface] + CF₃COOH → [vacancy] + CuCl(CF₃COO) + HCl. HSE06-D3(BJ), RPBE and rev-vdW-DF2 are less sure here.", "r²SCAN+rVV10": 3.67, "HSE06-D3(BJ)": 3.84, "rev-vdW-DF2": 3.03, "RPBE": 1.57}, {"member": "CH₃", "note": "[surface] + CH₄ → [vacancy] + CuCl(CH₃) + HCl. HSE06-D3(BJ), RPBE and rev-vdW-DF2 are less sure here. Its own record lists a doubt.", "r²SCAN+rVV10": 5.06, "HSE06-D3(BJ)": 5.14, "rev-vdW-DF2": 4.21, "RPBE": 2.68}, {"member": "CH₃COO", "note": "[surface] + CH₃COOH → [vacancy] + CuCl(CH₃COO) + HCl. HSE06-D3(BJ), RPBE and rev-vdW-DF2 are less sure here.", "r²SCAN+rVV10": 3.51, "HSE06-D3(BJ)": 3.68, "rev-vdW-DF2": 2.88, "RPBE": 1.43}, {"member": "C₂H₅", "note": "[surface] + C₂H₆ → [vacancy] + CuCl(C₂H₅) + HCl. HSE06-D3(BJ), RPBE and rev-vdW-DF2 are less sure here. Its own record lists a doubt.", "r²SCAN+rVV10": 4.94, "HSE06-D3(BJ)": 5.06, "rev-vdW-DF2": 4.07, "RPBE": 2.58}, {"member": "H", "note": "[surface] + H₂ → [vacancy] + CuHCl + HCl. HSE06-D3(BJ), RPBE and rev-vdW-DF2 are less sure here.", "r²SCAN+rVV10": 4.83, "HSE06-D3(BJ)": 4.82, "rev-vdW-DF2": 4.01, "RPBE": 2.4}, {"member": "HCOO", "note": "[surface] + HCOOH → [vacancy] + CuCl(HCOO) + HCl. HSE06-D3(BJ), RPBE and rev-vdW-DF2 are less sure here.", "r²SCAN+rVV10": 3.62, "HSE06-D3(BJ)": 3.79, "rev-vdW-DF2": 2.99, "RPBE": 1.54}, {"member": "I", "note": "[surface] + HI → [vacancy] + CuClI + HCl. HSE06-D3(BJ), RPBE and rev-vdW-DF2 are less sure here.", "r²SCAN+rVV10": 3.15, "HSE06-D3(BJ)": 3.29, "rev-vdW-DF2": 2.35, "RPBE": 0.81}, {"member": "Me₂amd", "note": "[surface] + H(Me₂amd) → [vacancy] + CuCl(Me₂amd) + HCl. HSE06-D3(BJ), RPBE and rev-vdW-DF2 are less sure here. Its own record lists a doubt.", "r²SCAN+rVV10": 3.49, "HSE06-D3(BJ)": 3.65, "rev-vdW-DF2": 2.81, "RPBE": 1.41}, {"member": "NH₂", "note": "[surface] + NH₃ → [vacancy] + CuCl(NH₂) + HCl. HSE06-D3(BJ), RPBE and rev-vdW-DF2 are less sure here.", "r²SCAN+rVV10": 4.05, "HSE06-D3(BJ)": 4.25, "rev-vdW-DF2": 3.22, "RPBE": 1.73}, {"member": "NMe₂", "note": "[surface] + HNMe₂ → [vacancy] + CuCl(NMe₂) + HCl. HSE06-D3(BJ), RPBE and rev-vdW-DF2 are less sure here.", "r²SCAN+rVV10": 3.56, "HSE06-D3(BJ)": 3.81, "rev-vdW-DF2": 2.76, "RPBE": 1.33}, {"member": "OCH₃", "note": "[surface] + CH₃OH → [vacancy] + CuCl(OCH₃) + HCl. HSE06-D3(BJ), RPBE and rev-vdW-DF2 are less sure here.", "r²SCAN+rVV10": 4.11, "HSE06-D3(BJ)": 4.37, "rev-vdW-DF2": 3.28, "RPBE": 1.8}, {"member": "OH", "note": "[surface] + H₂O → [vacancy] + CuCl(OH) + HCl. HSE06-D3(BJ), RPBE and rev-vdW-DF2 are less sure here.", "r²SCAN+rVV10": 4.32, "HSE06-D3(BJ)": 4.53, "rev-vdW-DF2": 3.5, "RPBE": 1.98}, {"member": "OiPr", "note": "[surface] + iPrOH → [vacancy] + CuCl(OiPr) + HCl. HSE06-D3(BJ), RPBE and rev-vdW-DF2 are less sure here.", "r²SCAN+rVV10": 4.04, "HSE06-D3(BJ)": 4.31, "rev-vdW-DF2": 3.23, "RPBE": 1.79}, {"member": "SCH₃", "note": "[surface] + CH₃SH → [vacancy] + CuCl(SCH₃) + HCl. HSE06-D3(BJ), RPBE and rev-vdW-DF2 are less sure here.", "r²SCAN+rVV10": 3.34, "HSE06-D3(BJ)": 3.55, "rev-vdW-DF2": 2.52, "RPBE": 1.03}, {"member": "acac", "note": "[surface] + Hacac → [vacancy] + CuCl(acac) + HCl. HSE06-D3(BJ), RPBE and rev-vdW-DF2 are less sure here.", "r²SCAN+rVV10": 3.09, "HSE06-D3(BJ)": 3.27, "rev-vdW-DF2": 2.53, "RPBE": 1.13}, {"member": "acnac", "note": "[surface] + Hacnac → [vacancy] + CuCl(acnac) + HCl. HSE06-D3(BJ), RPBE and rev-vdW-DF2 are less sure here.", "r²SCAN+rVV10": 3.0, "HSE06-D3(BJ)": 3.16, "rev-vdW-DF2": 2.44, "RPBE": 1.07}, {"member": "dmae", "note": "[surface] + Hdmae → [vacancy] + CuCl(dmae) + HCl. HSE06-D3(BJ), RPBE and rev-vdW-DF2 are less sure here.", "r²SCAN+rVV10": 3.23, "HSE06-D3(BJ)": 3.45, "rev-vdW-DF2": 2.65, "RPBE": 1.4}, {"member": "hfac", "note": "[surface] + Hhfac → [vacancy] + CuCl(hfac) + HCl. HSE06-D3(BJ), RPBE and rev-vdW-DF2 are less sure here.", "r²SCAN+rVV10": 3.17, "HSE06-D3(BJ)": 3.36, "rev-vdW-DF2": 2.61, "RPBE": 1.21}, {"member": "tfac", "note": "[surface] + Htfac → [vacancy] + CuCl(tfac) + HCl. HSE06-D3(BJ), RPBE and rev-vdW-DF2 are less sure here.", "r²SCAN+rVV10": 3.17, "HSE06-D3(BJ)": 3.35, "rev-vdW-DF2": 2.62, "RPBE": 1.22}], "agreement": {"margin": 0.03, "all methods but RPBE": {"on_each_member's_sign": {"agree": 20, "disagree": 0}, "on_each_pair's_order": {"agree": 169, "disagree": 11, "too_close_to_tell": 10}}, "all methods": {"on_each_member's_sign": {"agree": 20, "disagree": 0}, "on_each_pair's_order": {"agree": 162, "disagree": 16, "too_close_to_tell": 12}}, "HSE06-D3(BJ) against r²SCAN+rVV10": {"on_each_member's_sign": {"agree": 20, "disagree": 0}, "on_each_pair's_order": {"agree": 181, "disagree": 0, "too_close_to_tell": 9}, "mean_difference": 0.173, "mean_absolute_difference_as_percent_of_the_mean_size": 4.7, "mean_absolute_difference_in_changes_between_members_as_percent_of_their_mean_size": 9.6}, "rev-vdW-DF2 against r²SCAN+rVV10": {"on_each_member's_sign": {"agree": 20, "disagree": 0}, "on_each_pair's_order": {"agree": 171, "disagree": 10, "too_close_to_tell": 9}, "mean_difference": -0.722, "mean_absolute_difference_as_percent_of_the_mean_size": 19.3, "mean_absolute_difference_in_changes_between_members_as_percent_of_their_mean_size": 18.8}, "RPBE against r²SCAN+rVV10": {"on_each_member's_sign": {"agree": 20, "disagree": 0}, "on_each_pair's_order": {"agree": 165, "disagree": 15, "too_close_to_tell": 10}, "mean_difference": -2.18, "mean_absolute_difference_as_percent_of_the_mean_size": 58.3, "mean_absolute_difference_in_changes_between_members_as_percent_of_their_mean_size": 29.5}}}, {"quantity": "the energy of the whole removal from the bulk crystal, in eV", "methods_and_checks": ["A model of a step in thermal atomic layer etching. Materials and reagents are varied systematically, so this pair needn't be a known or workable etch. Each value is the energy of its equation's right side less the left, so a large positive one is a very unfavourable step. What isn't in square brackets is a gas. Each gas is the one written molecule, though some would condense or form dimers, as those of Al and Ga do strongly. Plane-wave PAW DFT, with no zero-point terms. Learned potentials proposed the structures, r²SCAN+rVV10 converged them, and any other method is a single point on those. RPBE has no dispersion term, so can put a state that dispersion binds, as it does a large adsorbed molecule, far too high. This sort missed our check against the temperatures at which chlorosilanes and TiCl₄ begin to etch fluoride powders, which tests only an order. Over 17 cases, the energy of an atom's whole removal from one flat face in r²SCAN+rVV10 put 28 of 38 like pairs (74%) in the measured order, where the mark was 75% and chance gives 50%. Those cases rest on seven slabs, and no other ligand or sort of surface was tested. With two or more ligands on the atom, one search alone can miss a far lower form. "], "members": [{"member": "Br", "note": "[Cu's share of the crystal] + HBr → CuClBr + HCl. rev-vdW-DF2 is less sure here.", "r²SCAN+rVV10": 1.8, "HSE06-D3(BJ)": 1.89, "rev-vdW-DF2": 1.34, "RPBE": 0.3}, {"member": "CF₃COO", "note": "[Cu's share of the crystal] + CF₃COOH → CuCl(CF₃COO) + HCl.", "r²SCAN+rVV10": 2.12, "HSE06-D3(BJ)": 2.24, "rev-vdW-DF2": 1.8, "RPBE": 0.84}, {"member": "CH₃", "note": "[Cu's share of the crystal] + CH₄ → CuCl(CH₃) + HCl. Its own record lists a doubt.", "r²SCAN+rVV10": 3.51, "HSE06-D3(BJ)": 3.55, "rev-vdW-DF2": 2.98, "RPBE": 1.95}, {"member": "CH₃COO", "note": "[Cu's share of the crystal] + CH₃COOH → CuCl(CH₃COO) + HCl.", "r²SCAN+rVV10": 1.95, "HSE06-D3(BJ)": 2.09, "rev-vdW-DF2": 1.65, "RPBE": 0.7}, {"member": "C₂H₅", "note": "[Cu's share of the crystal] + C₂H₆ → CuCl(C₂H₅) + HCl. Its own record lists a doubt.", "r²SCAN+rVV10": 3.39, "HSE06-D3(BJ)": 3.46, "rev-vdW-DF2": 2.85, "RPBE": 1.86}, {"member": "H", "note": "[Cu's share of the crystal] + H₂ → CuHCl + HCl.", "r²SCAN+rVV10": 3.28, "HSE06-D3(BJ)": 3.22, "rev-vdW-DF2": 2.78, "RPBE": 1.67}, {"member": "HCOO", "note": "[Cu's share of the crystal] + HCOOH → CuCl(HCOO) + HCl.", "r²SCAN+rVV10": 2.07, "HSE06-D3(BJ)": 2.2, "rev-vdW-DF2": 1.77, "RPBE": 0.81}, {"member": "I", "note": "[Cu's share of the crystal] + HI → CuClI + HCl. rev-vdW-DF2 is less sure here.", "r²SCAN+rVV10": 1.59, "HSE06-D3(BJ)": 1.7, "rev-vdW-DF2": 1.12, "RPBE": 0.08}, {"member": "Me₂amd", "note": "[Cu's share of the crystal] + H(Me₂amd) → CuCl(Me₂amd) + HCl. Its own record lists a doubt.", "r²SCAN+rVV10": 1.94, "HSE06-D3(BJ)": 2.06, "rev-vdW-DF2": 1.58, "RPBE": 0.68}, {"member": "NH₂", "note": "[Cu's share of the crystal] + NH₃ → CuCl(NH₂) + HCl.", "r²SCAN+rVV10": 2.49, "HSE06-D3(BJ)": 2.65, "rev-vdW-DF2": 1.99, "RPBE": 1.0}, {"member": "NMe₂", "note": "[Cu's share of the crystal] + HNMe₂ → CuCl(NMe₂) + HCl.", "r²SCAN+rVV10": 2.01, "HSE06-D3(BJ)": 2.21, "rev-vdW-DF2": 1.53, "RPBE": 0.6}, {"member": "OCH₃", "note": "[Cu's share of the crystal] + CH₃OH → CuCl(OCH₃) + HCl.", "r²SCAN+rVV10": 2.55, "HSE06-D3(BJ)": 2.77, "rev-vdW-DF2": 2.05, "RPBE": 1.07}, {"member": "OH", "note": "[Cu's share of the crystal] + H₂O → CuCl(OH) + HCl.", "r²SCAN+rVV10": 2.76, "HSE06-D3(BJ)": 2.93, "rev-vdW-DF2": 2.28, "RPBE": 1.26}, {"member": "OiPr", "note": "[Cu's share of the crystal] + iPrOH → CuCl(OiPr) + HCl.", "r²SCAN+rVV10": 2.49, "HSE06-D3(BJ)": 2.72, "rev-vdW-DF2": 2.01, "RPBE": 1.07}, {"member": "SCH₃", "note": "[Cu's share of the crystal] + CH₃SH → CuCl(SCH₃) + HCl.", "r²SCAN+rVV10": 1.79, "HSE06-D3(BJ)": 1.96, "rev-vdW-DF2": 1.29, "RPBE": 0.3}, {"member": "acac", "note": "[Cu's share of the crystal] + Hacac → CuCl(acac) + HCl.", "r²SCAN+rVV10": 1.53, "HSE06-D3(BJ)": 1.67, "rev-vdW-DF2": 1.31, "RPBE": 0.4}, {"member": "acnac", "note": "[Cu's share of the crystal] + Hacnac → CuCl(acnac) + HCl.", "r²SCAN+rVV10": 1.44, "HSE06-D3(BJ)": 1.56, "rev-vdW-DF2": 1.22, "RPBE": 0.35}, {"member": "dmae", "note": "[Cu's share of the crystal] + Hdmae → CuCl(dmae) + HCl.", "r²SCAN+rVV10": 1.68, "HSE06-D3(BJ)": 1.85, "rev-vdW-DF2": 1.43, "RPBE": 0.67}, {"member": "hfac", "note": "[Cu's share of the crystal] + Hhfac → CuCl(hfac) + HCl.", "r²SCAN+rVV10": 1.62, "HSE06-D3(BJ)": 1.76, "rev-vdW-DF2": 1.39, "RPBE": 0.49}, {"member": "tfac", "note": "[Cu's share of the crystal] + Htfac → CuCl(tfac) + HCl.", "r²SCAN+rVV10": 1.62, "HSE06-D3(BJ)": 1.75, "rev-vdW-DF2": 1.39, "RPBE": 0.49}], "agreement": {"margin": 0.03, "all methods but RPBE": {"on_each_member's_sign": {"agree": 20, "disagree": 0}, "on_each_pair's_order": {"agree": 169, "disagree": 11, "too_close_to_tell": 10}}, "all methods": {"on_each_member's_sign": {"agree": 20, "disagree": 0}, "on_each_pair's_order": {"agree": 163, "disagree": 16, "too_close_to_tell": 11}}, "HSE06-D3(BJ) against r²SCAN+rVV10": {"on_each_member's_sign": {"agree": 20, "disagree": 0}, "on_each_pair's_order": {"agree": 181, "disagree": 0, "too_close_to_tell": 9}, "mean_difference": 0.131, "mean_absolute_difference_as_percent_of_the_mean_size": 6.3, "mean_absolute_difference_in_changes_between_members_as_percent_of_their_mean_size": 9.7}, "rev-vdW-DF2 against r²SCAN+rVV10": {"on_each_member's_sign": {"agree": 20, "disagree": 0}, "on_each_pair's_order": {"agree": 171, "disagree": 10, "too_close_to_tell": 9}, "mean_difference": -0.394, "mean_absolute_difference_as_percent_of_the_mean_size": 18.0, "mean_absolute_difference_in_changes_between_members_as_percent_of_their_mean_size": 19.1}, "RPBE against r²SCAN+rVV10": {"on_each_member's_sign": {"agree": 20, "disagree": 0}, "on_each_pair's_order": {"agree": 165, "disagree": 15, "too_close_to_tell": 10}, "mean_difference": -1.35, "mean_absolute_difference_as_percent_of_the_mean_size": 62.0, "mean_absolute_difference_in_changes_between_members_as_percent_of_their_mean_size": 29.5}}}]}